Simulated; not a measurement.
{"formula": "KTa2Te4", "space_group": "C2/m", "property": "orbital make-up of the electronic states", "method": {"name": "r²SCAN+rVV10, with Löwdin's projections of the states", "program": "our DFT code", "known_error": "In our tests on 61 crystals, our DFT code and VASP agreed within 0.05 eV on a centre and 1 point on a share nine times in ten, but another choice of orbitals often changes a share by 10 to 60% of itself, and typically moves a centre by 0.1 eV, or by 0.3 for an early metal's d and 0.7 for a metal's p."}, "notes": ["Our DFT code projects the states on free atoms' orbitals, made orthogonal by Löwdin's method, and our own script averages over energy, so counts and shares are approximate.", "A shell's centre is the mean energy of the middle 80% of its filled states, over all its element's atoms, and its marks are the means around their 10% and 90% points. Its count includes its share of the bonds, so a formally empty shell has one too.", "Energies are from the Fermi level, and states are counted down to −17 eV. A shell may have gaps between its marks, so its centre is a mean and needn't be a level. Weight in a distant band can pull a mark far out, and the centre too.", "Densities of states are of both spins, and are converged to about 5%, except beside narrow peaks and in dips. Those at the Fermi level are averaged over about 0.1 eV, so beside a steep edge they take in its tail.", "The empty d shell of K isn't projected on, though those of Ca, Sr and Ba are. So the other atoms' figures take in part of that weight, and can read up to about a fifth higher than they would beside one of those three.", "The rest of the states lies in shells that aren't named, such as most elements' outer s, or in no orbital, as between the atoms. Most metals' empty p shells aren't projected on, so their neighbours' counts and shares take in part of that weight.", "These states are calculated without spin–orbit coupling, which would split Ta 5d and Te 5p."], "structure": {"cell": {"a": 17.827, "b": 3.62, "c": 6.59, "beta": 103.93}, "sites": [["K", "2a", 0, 0, 0], ["Ta", "4i", 0.254, 0, 0.3195], ["Te", "4i", 0.1291, 0, 0.5049], ["Te", "4i", 0.334, 0, 0.9846]], "relaxed_in": "r²SCAN+rVV10", "starting_structure": "a calculated one from the Alexandria database"}, "values": {"filled_shells": {"K 3p": {"electrons_per_atom": 6.0, "centre_eV": -14.73, "lower_mark_eV": -14.9, "upper_mark_eV": -14.6}, "Ta 5d": {"electrons_per_atom": 4.1, "centre_eV": -2.09, "lower_mark_eV": null, "upper_mark_eV": -0.3}, "Te 5s": {"electrons_per_atom": 1.8, "centre_eV": -11.17, "lower_mark_eV": -12.1, "upper_mark_eV": -7.9}, "Te 5p": {"electrons_per_atom": 4.4, "centre_eV": -2.79, "lower_mark_eV": -4.8, "upper_mark_eV": -0.9}}, "states_at_the_fermi_level_per_eV_per_atom": 0.48, "mean_states_per_eV_per_atom_in_ranges_from_the_fermi_level": {"−1.5 to 0 eV": 0.69, "−0.3 to 0 eV": 0.7, "0 to 0.3 eV": 0.25, "0 to 1.5 eV": 0.21}, "shares_at_the_fermi_level_percent": {"Ta 5d": 61, "Te 5p": 33, "Te 5s": 1, "the rest": 5}, "states_at_the_fermi_level_per_eV_per_atom_of_its_element": {"Ta 5d": 1.03, "Te 5s": 0.006, "Te 5p": 0.28}}, "ground_state": {"method": "r²SCAN+rVV10", "program": "our DFT code", "energy_above_hull_meV_per_atom": 5, "magnetic_order": "none"}, "notes_on_the_results": {"notes": ["Part of Ta 5d lies far down, among the s bands, which pull its lower mark down to −6.6 eV, so that isn't given as a value.", "Within 1.5 eV of the Fermi level the density of states, per eV and atom and averaged over about 0.1 eV, is highest (1.03) at the lower end of that range. Within 1.5 eV of the Fermi level it is lowest (0.11) at +0.60 eV."]}, "run_times": {"this_property": ["Our DFT code, r²SCAN+rVV10 single point with density of states (7 atoms, 600 k-points, 3,971-point k-mesh for the density of states): 2.2 min on 16 vCPUs (Intel Xeon)."]}}